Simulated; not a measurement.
{"material": "amorphous Hf₀.₉Al₀.₁O₁.₉₅ on monolayer WSe₂", "family": "amorphous insulators on monolayer channels", "design": {"channel": "WSe2", "host": "Hf", "guest": "Al", "share": 0.1, "nitrogen": 0}, "what": "one periodic stack of amorphous Hf₀.₉Al₀.₁O₁.₉₅ and monolayer WSe₂, with two interfaces", "formula": "Al4Hf36W12H8O82Se24", "method": "A stack is periodic, with one perfect trigonal prismatic sheet of 12 formula units between the two faces of a film of the insulator. The film was melted and quenched alone by the learned potential PET-MAD, with every mass set to 25 u, and four hydrogens on each face, which extra anions balance (two H₂O in an oxide). Restraints kept it within 21 Å, the anions apart, and each hydrogen on an anion near its face. That potential, with D3's dispersion, laid the sheet on the film and set the stack's height. Then r²SCAN+rVV10 relaxed its atoms for up to about eight steps at Γ, and r²SCAN at one other k-point lined up the sheet and the film's middle by the potentials at their atoms. The insulator's edges are medians over 6 cells of the glass alone, which PET-MAD quenched and r²SCAN relaxed. They are from PBE0 with 1/ε∞ of exact exchange, in one snapshot of PET-MAD's zero-point and 300 K vibrations. The sheet is cut from the 2H crystal, as r²SCAN+rVV10 relaxes that. Its edges are the free sheet's in HSE06, each moved as spin–orbit coupling moves r²SCAN's. The code is our DFT code, but for the crystal, the spin–orbit shifts and the glass's ε∞, which are VASP's.", "check_against_measurements": {"summary": "This method failed its check, against 20 barriers for holes by photoemission on MoS₂ and WS₂ of one or more layers. A change of insulator was 1.31 eV off (root mean square), where 0.5 was allowed and predicting no change gives 1.28. The values were 1.0 eV off, and the worst, one each of TiO₂ and ZnO, 2.5 eV. Three changes of channel on silica were 0.95 eV off, against 0.57. Six conduction edges by internal photoemission were from 0.4 eV too low to 1.4 eV too high. These figures are from before hydrogen was tethered to the anions in the melt. The channel's gap, which the barrier for electrons subtracts, is unchecked, as are the density, the permittivity and the bonds.", "properties": {}}, "caveats": ["The barriers rest on the dipoles of the film's faces, which the potential and the assumed amount of hydrogen set, and the standard errors leave that out. The potential feels no long-range field, and nothing keeps a film unpolarised. So a stack's barriers are for the film's middle, between faces whose own can differ by 2 eV. An insulator that is grown on a sheet may meet it quite differently, and its screening of the sheet's gap isn't included.", "A stack has a gap if r²SCAN gives it over 0.3 eV at its one k-point. The others are averaged in, and the mean is unsound if they are the majority.", "By our own rule, a cell is partly crystallised if its cations' strongest Bragg peak is over half a perfect crystal's. Glassy ones have 0.15 to 0.4 of it, and some lie between.", "The hybrid's gaps of these glasses can miss those of real films by about 2 eV either way. Silica's is 9.9 eV against a measured 8.9 (Afanas'ev and Stesmans, 2000).", "The quick quench leaves defects in some films, such as molecules of water, or silicon with under four anions."], "this_stack": {"electron_barrier_ev": 0.943, "hole_barrier_ev": 3.359, "r2scan_gap_at_one_k_point_ev": 2.277}, "mean_of_all_stacks": {"electron_barrier_ev": 1.352, "hole_barrier_ev": 2.952, "percent_with_a_gap": 100.0}, "partly_crystallised": false, "strongest_bragg_peak_of_the_cations": 0.241, "closest_pair_across_without_hydrogen": {"atoms": "Se–O", "angstrom": 3.17}, "hydrogens_on_no_anion": 0, "oxygens_with_two_or_more_hydrogens": 1, "quench_ps": 14.1, "structure_from_learned_potential": {"lattice_angstrom": [[11.424, 0.0, 0.0], [-5.712, 9.894, 0.0], [0.0, 0.0, 23.285]], "sites_fractional": [["W", 0.159, 0.6529, 0.0771], ["Se", 0.8241, 0.3169, 0.0067], ["Se", 0.8263, 0.3175, 0.15], ["W", 0.3253, 0.9845, 0.0791], ["Se", 0.9903, 0.6513, 0.0067], ["Se", 0.9932, 0.6509, 0.1499], ["W", 0.1595, 0.1509, 0.0798], ["Se", 0.8252, 0.8169, 0.0084], ["Se", 0.826, 0.8175, 0.151], ["W", 0.3259, 0.4845, 0.0777], ["Se", 0.9926, 0.1491, 0.0088], ["Se", 0.9924, 0.1526, 0.1506], ["W", 0.4921, 0.8178, 0.0785], ["Se", 0.1591, 0.4844, 0.0058], ["Se", 0.1581, 0.4861, 0.1469], ["W", 0.4911, 0.3165, 0.0803], ["Se", 0.159, 0.9847, 0.0077], ["Se", 0.159, 0.9842, 0.151], ["W", 0.6586, 0.6504, 0.0798], ["Se", 0.3261, 0.3165, 0.0075], ["Se", 0.3246, 0.3193, 0.1509], ["W", 0.8255, 0.9839, 0.0798], ["Se", 0.4938, 0.6514, 0.0072], ["Se", 0.4909, 0.6505, 0.1499], ["W", 0.6585, 0.1506, 0.079], ["Se", 0.327, 0.8197, 0.0064], ["Se", 0.3246, 0.8166, 0.1498], ["W", 0.8251, 0.4838, 0.0789], ["Se", 0.4922, 0.1516, 0.0079], ["Se", 0.4921, 0.1499, 0.151], ["W", 0.9929, 0.818, 0.0793], ["Se", 0.6561, 0.4821, 0.0096], ["Se", 0.6594, 0.4841, 0.1514], ["W", 0.9914, 0.3172, 0.0778], ["Se", 0.6599, 0.9846, 0.0076], ["Se", 0.6579, 0.9837, 0.1504], ["O", 0.3501, 0.4821, 0.7509], ["O", 0.2621, 0.7272, 0.4614], ["O", 0.1771, 0.0174, 0.4069], ["Hf", 0.5399, 0.5562, 0.5936], ["O", 0.5136, 0.1966, 0.3086], ["O", 0.6003, 0.3708, 0.3909], ["Hf", 0.5107, 0.8441, 0.3589], ["Al", 0.0724, 0.3795, 0.3252], ["Hf", 0.1182, 0.6946, 0.6709], ["O", 0.0626, 0.3203, 0.7553], ["O", 0.2777, 0.5365, 0.5114], ["Hf", 0.0053, 0.8671, 0.6066], ["O", 0.1863, 0.3713, 0.3792], ["O", 0.6756, 0.0455, 0.3422], ["O", 0.0803, 0.5266, 0.3622], ["Hf", 0.212, 0.4973, 0.8126], ["O", 0.1409, 0.5437, 0.6279], ["Hf", 0.414, 0.3701, 0.8089], ["Hf", 0.0076, 0.855, 0.3711], ["Hf", 0.444, 0.7366, 0.4912], ["O", 0.3562, 0.3094, 0.4594], ["O", 0.5449, 0.2517, 0.5065], ["O", 0.9526, 0.2142, 0.3112], ["O", 0.7188, 0.0887, 0.5509], ["Hf", 0.3898, 0.9368, 0.6153], ["O", 0.9231, 0.6481, 0.6259], ["O", 0.9665, 0.5697, 0.7236], ["O", 0.9711, 0.1656, 0.8828], ["O", 0.7284, 0.5367, 0.8923], ["O", 0.0091, 0.4478, 0.8307], ["Hf", 0.0866, 0.4505, 0.5472], ["O", 0.835, 0.0773, 0.7675], ["O", 0.4727, 0.0859, 0.4146], ["O", 0.6687, 0.1918, 0.711], ["O", 0.4173, 0.3689, 0.5729], ["O", 0.3149, 0.8409, 0.691], ["O", 0.799, 0.4849, 0.4674], ["Hf", 0.9087, 0.5334, 0.3948], ["Hf", 0.7529, 0.9481, 0.6052], ["O", 0.3913, 0.9051, 0.3275], ["O", 0.5666, 0.5688, 0.8045], ["O", 0.4097, 0.7008, 0.2838], ["Hf", 0.2047, 0.2132, 0.4084], ["O", 0.2969, 0.6792, 0.8436], ["O", 0.5151, 0.7964, 0.7574], ["Hf", 0.7819, 0.771, 0.5017], ["Hf", 0.5912, 0.2246, 0.7896], ["Hf", 0.6788, 0.6573, 0.3608], ["O", 0.8524, 0.6492, 0.3479], ["O", 0.0216, 0.3899, 0.4643], ["O", 0.8496, 0.831, 0.4203], ["O", 0.1654, 0.0798, 0.5643], ["Al", 0.0957, 0.171, 0.5924], ["O", 0.2141, 0.6101, 0.7367], ["O", 0.4084, 0.6589, 0.4045], ["Hf", 0.5432, 0.0635, 0.4953], ["O", 0.7294, 0.1831, 0.4481], ["O", 0.9697, 0.0273, 0.6319], ["O", 0.3276, 0.9977, 0.5167], ["O", 0.4041, 0.2188, 0.7548], ["O", 0.4284, 0.6064, 0.6495], ["O", 0.6037, 0.5361, 0.6701], ["O", 0.8335, 0.9679, 0.5188], ["O", 0.5544, 0.9062, 0.4441], ["O", 0.5848, 0.7254, 0.5421], ["O", 0.3302, 0.0761, 0.644], ["Hf", 0.8585, 0.0398, 0.3491], ["O", 0.9595, 0.9602, 0.3173], ["O", 0.1877, 0.4664, 0.2703], ["O", 0.9571, 0.6698, 0.8291], ["O", 0.1508, 0.2889, 0.6504], ["O", 0.5291, 0.1274, 0.5872], ["O", 0.8026, 0.7933, 0.5961], ["O", 0.7364, 0.2263, 0.8383], ["O", 0.6849, 0.5538, 0.5412], ["O", 0.2407, 0.9093, 0.7882], ["Hf", 0.2454, 0.4848, 0.6813], ["O", 0.1809, 0.8103, 0.5924], ["O", 0.7012, 0.8541, 0.6862], ["Hf", 0.716, 0.2104, 0.624], ["Hf", 0.3731, 0.1733, 0.5637], ["Hf", 0.8794, 0.167, 0.4883], ["O", 0.8088, 0.8384, 0.8611], ["Hf", 0.659, 0.2047, 0.3678], ["Al", 0.9207, 0.516, 0.7948], ["Hf", 0.2424, 0.0287, 0.7269], ["O", 0.0422, 0.2477, 0.5441], ["O", 0.3206, 0.2265, 0.3416], ["Hf", 0.2057, 0.5323, 0.4248], ["Hf", 0.8435, 0.5107, 0.5547], ["O", 0.4489, 0.8731, 0.5454], ["Hf", 0.7658, 0.6668, 0.8306], ["O", 0.5239, 0.3079, 0.8502], ["O", 0.0403, 0.5975, 0.5293], ["O", 0.6743, 0.8225, 0.3377], ["O", 0.1594, 0.8872, 0.3097], ["O", 0.2685, 0.3772, 0.8529], ["Hf", 0.9952, 0.1466, 0.7098], ["Hf", 0.3413, 0.0414, 0.35], ["O", 0.6226, 0.6149, 0.4431], ["Hf", 0.1561, 0.7991, 0.4996], ["Hf", 0.7811, 0.5409, 0.6929], ["Hf", 0.9064, 0.2366, 0.8227], ["Hf", 0.3471, 0.8156, 0.7805], ["O", 0.727, 0.3976, 0.6294], ["Al", 0.4963, 0.3408, 0.3291], ["O", 0.5134, 0.0127, 0.7834], ["O", 0.7759, 0.69, 0.7422], ["Hf", 0.5669, 0.4145, 0.4683], ["O", 0.8766, 0.3505, 0.5673], ["O", 0.0497, 0.731, 0.4228], ["O", 0.7448, 0.4354, 0.7719], ["O", 0.0832, 0.8596, 0.6842], ["O", 0.8224, 0.3694, 0.3465], ["Hf", 0.5789, 0.6704, 0.7251], ["Hf", 0.6475, 0.9928, 0.7265], ["O", 0.8316, 0.1281, 0.6556], ["O", 0.5779, 0.9669, 0.6445], ["O", 0.1112, 0.0869, 0.7434], ["O", 0.9714, 0.124, 0.422], ["O", 0.972, 0.7942, 0.5228], ["O", 0.5503, 0.5075, 0.3118], ["H", 0.2051, 0.4116, 0.2443], ["H", 0.3311, 0.6057, 0.2833], ["H", 0.3838, 0.7476, 0.2564], ["H", 0.1821, 0.8203, 0.2976], ["H", 0.9971, 0.6847, 0.8668], ["H", 0.066, 0.1961, 0.8876], ["H", 0.8545, 0.9349, 0.867], ["H", 0.6555, 0.4432, 0.8861]]}, "structure_after_r2scan": {"lattice_angstrom": [[11.424, 0.0, 0.0], [-5.712, 9.894, 0.0], [0.0, 0.0, 23.285]], "sites_fractional": [["W", 0.0913, 0.566, 0.0871], ["Se", 0.7579, 0.2327, 0.0154], ["Se", 0.7587, 0.2331, 0.1595], ["W", 0.2586, 0.9, 0.0878], ["Se", 0.9246, 0.5665, 0.0155], ["Se", 0.9252, 0.5662, 0.1592], ["W", 0.0915, 0.0662, 0.0881], ["Se", 0.759, 0.7337, 0.0158], ["Se", 0.7584, 0.7323, 0.1597], ["W", 0.2584, 0.4002, 0.087], ["Se", 0.9248, 0.0647, 0.0161], ["Se", 0.9247, 0.0666, 0.1597], ["W", 0.4257, 0.7333, 0.0872], ["Se", 0.0913, 0.3993, 0.0151], ["Se", 0.0902, 0.3988, 0.1582], ["W", 0.4252, 0.2328, 0.088], ["Se", 0.0919, 0.9001, 0.016], ["Se", 0.0915, 0.8996, 0.1596], ["W", 0.5929, 0.5663, 0.087], ["Se", 0.2584, 0.2326, 0.0161], ["Se", 0.2585, 0.2341, 0.1596], ["W", 0.7586, 0.8992, 0.088], ["Se", 0.426, 0.5667, 0.0151], ["Se", 0.4269, 0.5667, 0.158], ["W", 0.5918, 0.0667, 0.0877], ["Se", 0.2587, 0.7336, 0.0157], ["Se", 0.2582, 0.7322, 0.159], ["W", 0.7583, 0.3993, 0.0874], ["Se", 0.4251, 0.0666, 0.016], ["Se", 0.425, 0.0661, 0.1598], ["W", 0.925, 0.7331, 0.0877], ["Se", 0.591, 0.3982, 0.0159], ["Se", 0.5923, 0.3999, 0.1595], ["W", 0.9243, 0.2322, 0.0871], ["Se", 0.5926, 0.9002, 0.0159], ["Se", 0.5919, 0.9, 0.1593], ["O", 0.369, 0.5108, 0.745], ["O", 0.2829, 0.7531, 0.4609], ["O", 0.1943, 0.0255, 0.4069], ["Hf", 0.5551, 0.5812, 0.5921], ["O", 0.528, 0.2127, 0.3057], ["O", 0.615, 0.3833, 0.3885], ["Hf", 0.5427, 0.8682, 0.3562], ["Al", 0.1193, 0.3974, 0.321], ["Hf", 0.1346, 0.7227, 0.6676], ["O", 0.0838, 0.3537, 0.7467], ["O", 0.2924, 0.556, 0.5068], ["Hf", 0.0245, 0.8974, 0.6028], ["O", 0.2077, 0.3838, 0.3865], ["O", 0.7062, 0.0687, 0.3394], ["O", 0.115, 0.5434, 0.3509], ["Hf", 0.231, 0.5277, 0.8068], ["O", 0.1586, 0.5749, 0.6224], ["Hf", 0.4261, 0.3931, 0.8042], ["Hf", 0.0246, 0.861, 0.3673], ["Hf", 0.4615, 0.7631, 0.4897], ["O", 0.3741, 0.3062, 0.4665], ["O", 0.5746, 0.2773, 0.5055], ["O", 0.9922, 0.2372, 0.3045], ["O", 0.7336, 0.1113, 0.5485], ["Hf", 0.4049, 0.9669, 0.6115], ["O", 0.9399, 0.6767, 0.6246], ["O", 0.9883, 0.6104, 0.7248], ["O", 0.9758, 0.1865, 0.8835], ["O", 0.7108, 0.564, 0.8995], ["O", 0.0287, 0.4735, 0.8256], ["Hf", 0.1001, 0.4802, 0.5409], ["O", 0.858, 0.1073, 0.7626], ["O", 0.492, 0.1064, 0.4129], ["O", 0.6865, 0.2186, 0.7082], ["O", 0.4334, 0.3938, 0.575], ["O", 0.3289, 0.8745, 0.6879], ["O", 0.8144, 0.5061, 0.4664], ["Hf", 0.9421, 0.5405, 0.3987], ["Hf", 0.7643, 0.9684, 0.603], ["O", 0.4217, 0.929, 0.3269], ["O", 0.5763, 0.5919, 0.8028], ["O", 0.4401, 0.7278, 0.2828], ["Hf", 0.2234, 0.2213, 0.4132], ["O", 0.3131, 0.7084, 0.8385], ["O", 0.532, 0.825, 0.7537], ["Hf", 0.7975, 0.787, 0.4979], ["Hf", 0.6074, 0.2506, 0.7868], ["Hf", 0.7048, 0.673, 0.3569], ["O", 0.8748, 0.6602, 0.3472], ["O", 0.0404, 0.4591, 0.4555], ["O", 0.8715, 0.844, 0.418], ["O", 0.1793, 0.1106, 0.5538], ["Al", 0.1093, 0.2016, 0.5822], ["O", 0.2337, 0.6414, 0.7308], ["O", 0.4355, 0.6874, 0.4031], ["Hf", 0.5624, 0.088, 0.4929], ["O", 0.7476, 0.2052, 0.4447], ["O", 0.9871, 0.0591, 0.6235], ["O", 0.3487, 0.0227, 0.5142], ["O", 0.4238, 0.2459, 0.7487], ["O", 0.4427, 0.6329, 0.645], ["O", 0.6251, 0.5696, 0.668], ["O", 0.8406, 0.9823, 0.5134], ["O", 0.5795, 0.9308, 0.4428], ["O", 0.601, 0.7465, 0.5388], ["O", 0.3353, 0.1013, 0.637], ["Hf", 0.888, 0.0616, 0.3403], ["O", 0.9834, 0.9713, 0.314], ["O", 0.2576, 0.4772, 0.2745], ["O", 0.9535, 0.6792, 0.8349], ["O", 0.1594, 0.3215, 0.6389], ["O", 0.5439, 0.1571, 0.5873], ["O", 0.8213, 0.8199, 0.5927], ["O", 0.7587, 0.2536, 0.8326], ["O", 0.702, 0.5781, 0.5398], ["O", 0.2566, 0.9388, 0.7843], ["Hf", 0.2586, 0.5114, 0.6759], ["O", 0.1966, 0.8403, 0.589], ["O", 0.7172, 0.8789, 0.6824], ["Hf", 0.7308, 0.2373, 0.6219], ["Hf", 0.3885, 0.2025, 0.5557], ["Hf", 0.8821, 0.1649, 0.4833], ["O", 0.8176, 0.8619, 0.8665], ["Hf", 0.6771, 0.2222, 0.3638], ["Al", 0.9359, 0.5412, 0.7936], ["Hf", 0.2595, 0.0571, 0.7211], ["O", 0.053, 0.2735, 0.5304], ["O", 0.3383, 0.2434, 0.3457], ["Hf", 0.234, 0.5617, 0.4184], ["Hf", 0.8598, 0.5367, 0.5552], ["O", 0.4689, 0.8998, 0.544], ["Hf", 0.7713, 0.6901, 0.8354], ["O", 0.5357, 0.3311, 0.8458], ["O", 0.0556, 0.6288, 0.5303], ["O", 0.7018, 0.8405, 0.3348], ["O", 0.183, 0.8984, 0.3085], ["O", 0.2782, 0.4004, 0.846], ["Hf", 0.0135, 0.1794, 0.7025], ["Hf", 0.3598, 0.0569, 0.3485], ["O", 0.6423, 0.6313, 0.4389], ["Hf", 0.174, 0.8255, 0.4966], ["Hf", 0.8009, 0.5753, 0.6928], ["Hf", 0.9276, 0.2626, 0.8196], ["Hf", 0.3639, 0.8465, 0.7767], ["O", 0.7477, 0.427, 0.6306], ["Al", 0.5117, 0.3563, 0.3272], ["O", 0.5316, 0.0407, 0.7803], ["O", 0.787, 0.7155, 0.7453], ["Hf", 0.5966, 0.4371, 0.4651], ["O", 0.8944, 0.378, 0.5659], ["O", 0.0708, 0.7429, 0.4208], ["O", 0.7624, 0.4607, 0.7689], ["O", 0.0964, 0.8877, 0.6807], ["O", 0.8414, 0.3867, 0.3468], ["Hf", 0.5918, 0.6946, 0.7243], ["Hf", 0.6671, 0.0216, 0.7235], ["O", 0.8435, 0.1506, 0.6525], ["O", 0.5917, 0.994, 0.6427], ["O", 0.1327, 0.1222, 0.7349], ["O", 0.9842, 0.137, 0.4166], ["O", 0.9897, 0.8201, 0.5194], ["O", 0.568, 0.5234, 0.3102], ["H", 0.288, 0.4224, 0.2555], ["H", 0.382, 0.6261, 0.2807], ["H", 0.3873, 0.7615, 0.2639], ["H", 0.2026, 0.8322, 0.2925], ["H", 0.0149, 0.7131, 0.8669], ["H", 0.0659, 0.2138, 0.8967], ["H", 0.8603, 0.957, 0.875], ["H", 0.6503, 0.4675, 0.8928]]}, "definitions": "The barrier for holes is the channel's valence edge less the insulator's, and that for electrons is the insulator's conduction edge less the channel's. By our own rule, the glass's valence edge passes over one filled level for every 20 anions, which in oxides usually puts it 0.2 to 0.7 eV under the highest, and with nitrogen can put it further. Its conduction edge passes over up to as many empty levels that are spread over fewer than ten atoms.", "run_times": ["r²SCAN and HSE06 on the channel in our DFT code, 2 runs (3 to 12 atoms): 24 to 45 s each on 16 vCPUs (AMD EPYC, Intel Xeon).", "melt, quench and vibrations of the glass with PET-MAD, 6 runs (103 atoms): 2,058 to 2,235 s each on 4 vCPUs (AMD EPYC).", "r²SCAN relaxation of the glass in our DFT code, 6 runs (103 atoms): 117 to 565 s each on 16 vCPUs (AMD EPYC, Intel Xeon).", "levels of the glass in our DFT code, once with HSE06 and twice with dielectric-dependent PBE0, 6 runs (103 atoms): 446 to 1,844 s each on 16 vCPUs (AMD EPYC, Intel Xeon).", "melt and quench of the film with PET-MAD, 16 runs (130 atoms): 1,021 to 3,167 s each on 4 vCPUs (AMD EPYC, Intel Xeon).", "relaxation of the sheet on the film with PET-MAD and D3, 16 runs (166 atoms): 396 to 770 s each on 4 vCPUs (AMD EPYC, Intel Xeon).", "r²SCAN+rVV10 relaxation of the stack in our DFT code, 16 runs (166 atoms): 118 to 363 s each on 16 vCPUs (AMD EPYC, Intel Xeon)."]}